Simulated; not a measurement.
{"formula": "Cu2GaAlO4", "space_group": "P-3m1", "property": "band gap", "method": {"name": "HSE06, without phonons or spin–orbit coupling, but for the values that name the coupling", "program": "dft", "known_error": "In our tests on 80 compounds of Cu or Ag, HSE06 missed the measured gap by 0.35 eV on average, and was usually too narrow."}, "notes": ["The remaining notes are on the crystal's structure and ground state.", "r²SCAN binds monovalent Cu in oxides too weakly against divalent Cu and the metal, by about 0.1 eV for each Cu atom in our test against measurement. So it makes Cu₂O unstable against CuO and Cu, though the real one is stable."], "structure": {"cell": {"a": 2.905, "c": 11.375}, "sites": [["Cu", "2d", "1/3", "2/3", 0.2534], ["Ga", "1a", 0, 0, 0], ["Al", "1b", 0, 0, 0.5], ["O", "2d", "1/3", "2/3", 0.0905], ["O", "2d", "1/3", "2/3", 0.4167]], "relaxed_in": "r²SCAN", "starting_structure": "a calculated one from the Open Quantum Materials Database"}, "values": {"band_gap_eV": 2.89, "gap_type": "indirect", "valence_top_at": "H", "conduction_bottom_at": "Γ", "least_direct_gap_eV": 3.9, "least_direct_gap_at": "M", "band_gap_with_spin_orbit_eV": 2.88}, "measured": ["Measured on CuAl0.5Ga0.5O2 (alloy, R-3m): band gap 2.84 eV (optical absorption)."], "ground_state": {"method": "r²SCAN", "program": "dft", "energy_above_hull_meV_per_atom": 9, "band_gap_eV": 1.72, "magnetic_order": "none"}, "notes_on_the_results": {"notes": ["The gap with spin–orbit coupling is HSE06's, less the 0.01 eV that the coupling takes from the gap in r²SCAN on this structure."]}, "run_times": {"this_property": ["HSE06 single point with band energies (8 atoms, 128 k-points, bands at 3 k-points): 21 s on 16 vCPUs (Intel Xeon).", "r²SCAN+SOC single point with band energies (8 atoms, 128 k-points, with a search for the band edges): 22 s on 16 vCPUs (AMD EPYC).", "Together these used 11 vCPU-minutes.", "Of these, the runs added for a study of the band edges with spin–orbit coupling used 5.9 vCPU-minutes."]}}